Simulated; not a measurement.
{"formula": "Pd2PtSb", "space_group": "F-43m", "property": "optical response and colour of a metal", "method": {"name": "r²SCAN", "program": "dft", "known_error": "In our tests on 21 metals, its reflectance near 633 nm missed the measured one by 4 percentage points in the median, but by 19 to 28 in copper, TiN and AuAl₂, and in an earlier test by 38 in VN."}, "notes": ["The spectrum is that of independent particles, without local fields or spin–orbit coupling. The free electrons' damping isn't calculated, but taken as 0.1 eV. The transitions between bands are smeared by 0.1 eV, and their lifetimes, which would smooth peaks and dips, are left out.", "A reflectance is a flat surface's at normal incidence, and the colour is that of its mirror reflection in daylight. They and ε are means over polarisations. The film is free-standing and has that mean ε, and the sunlight is AM1.5G. The sphere is far smaller than the wavelength, and a value for a range is a mean over photon energy. The dip is the lowest clear local minimum from 390 to 750 nm, and its place is only rough.", "The lowest plasmon is taken as the first energy at which ε₁ rises through zero with an ε₂ under 2, or under 5 if that zero is sharp. The strongest peak of energy loss can lie far higher. Over 8 eV ε₁ often grazes zero, so the plasmon can be many eV wide, and another zero could have counted. Its energy hasn't been tested against measurement."], "values": {"unscreened_plasma_energy_of_free_electrons_eV": 7.15, "lowest_plasmon_eV": 17.22, "interband_onset_eV": null, "reflectance_percent": {"450 nm": 45, "550 nm": 43, "633 nm": 60, "650 nm": 62}, "permittivity_at_633_nm": {"ε1": -6.7, "ε2": 9.2}, "dip_in_reflectance": {"wavelength_nm": 400, "reflectance_percent": 36}, "interband_ε2": {"0.5 eV": 61, "0.75 eV": 17, "1 eV": 7.3, "1.25 eV": 8.0, "1.5 eV": 12, "2 eV": 8.2, "3 eV": 8.1, "5 eV": 5.8}, "plasmonic_quality_−ε1/ε2_at_633_nm": 0.73, "colour_CIELAB": {"L*": 74, "a*": 14, "b*": 4, "C*": 14}, "sunlight_absorbed_by_an_opaque_piece_percent": 34, "daylight_through_a_10_nm_film_percent": 45, "absorption_of_a_small_sphere_in_water_um2_per_um3": {"400 to 700 nm": 25, "700 to 1350 nm": 5.4}, "mean_interband_ε2_from_800_to_2500_nm": 15}, "structure": {"cell": {"a": 6.404}, "sites": [["Pd", "4a", 0, 0, 0], ["Pd", "4c", 0.25, 0.25, 0.25], ["Pt", "4b", 0.5, 0.5, 0.5], ["Sb", "4d", 0.75, 0.75, 0.75]], "relaxed_in": "r²SCAN", "starting_structure": "a calculated one from the Open Quantum Materials Database"}, "ground_state": {"method": "r²SCAN", "program": "dft", "energy_above_hull_meV_per_atom": 78, "magnetic_order": "none"}, "notes_on_the_results": {"notes": ["The mean ε₁ first rises through zero at 2.36 eV, but with an ε₂ of 7.9 that is too damped to count as a plasmon. The lowest zero that is sharp, or has little loss, is the plasmon at 17.22 eV.", "Up to 8 eV, the mean ε₂ of the transitions between bands has local peaks of 12 at 1.6 eV, 12 at 2.7 eV, 12 at 3.9 eV and 8.8 at 6.1 eV. It is already over 1 at 0.3 eV, the lowest energy that is looked at, so no onset is given. A clear window, in which it stays under 1 just above the plasmon, is looked for only where the plasmon lies under 5 eV.", "Between 0.5 and 5 eV, a small sphere of it in water absorbs with its most prominent peak at 4.92 eV, where its cross-section for each volume is 69 μm² per μm³ and ε is −0.57 + 6.3i. The sphere's plasmon needs ε₁ near −3.5 and a small ε₂."]}, "run_times": {"this_property": ["r²SCAN single point with independent-particle optics (4 atoms, 1,024 k-points, 72 bands, k·p interpolation between the k-points): 16 s on 4 vCPUs (AMD EPYC)."]}}